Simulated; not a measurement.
{"formula": "Sr2Pb2HoCu3O8", "space_group": "P4/mmm", "property": "magnetic ground state among collinear orders", "method": {"name": "r²SCAN+U (U = 3 eV on Cu)", "program": "our DFT code", "known_error": "It can choose the wrong order, or give one to a crystal that really has none, and on three antiferromagnets of divalent Cu in our tests, r²SCAN with a U made the strongest coupling 1.3 to 1.9 times the measured one. Its competing phases and elements may have used any of our builds. Put on one zero, their energies agreed within 0.13 meV per atom in nine of ten, but about one magnetic run in fifty ended in another state."}, "notes": ["The moments are spins alone, and a site's is that within a sphere whose radius is about 0.4 of its atom's shortest bond.", "A label such as Cu2 counts that element's sites, in the structure's order.", "The values with spin–orbit coupling rest on a further run, with no atom moved and the spins started along c. All the others leave it out. That run, and the one without it on the same k-points, are VASP's in r²SCAN+U, since our DFT code can't add it with our PAW files that hold 4f electrons in the core. VASP's hold them there too.", "A real form can lie above another if it is made at high pressure or temperature. DFT can also misrank two forms, as r²SCAN puts rutile above anatase, and hcp Co above bcc.", "Ho is calculated as trivalent, with its 4f electrons held in the core, so their moment and levels are left out. Its PAW file is pslibrary's, regenerated with an added f projector that was set by agreement with VASP.", "VASP's runs for spin–orbit coupling didn't start from the ground state's filling of the orbitals, and with a U they may have ended in others.", "In our tests on ten oxides and oxychlorides of divalent Cu, the gap in r²SCAN with a U missed measured ones by 0.4 eV on average, and was from 1.0 too narrow to 0.4 too wide.", "The ground state's values with spin–orbit coupling are our DFT code's without it, plus the changes that VASP finds in r²SCAN+U, since our DFT code can't add it with our PAW files that hold 4f electrons in the core.", "Where Cu is beyond divalent, the gap and the moments can be false: r²SCAN with a U gave both to LaCuO₃, whose films are paramagnetic metals (Wang et al., arXiv:2504.07369, 2025)."], "caution": "Some of these results are doubtful; see the notes after them.", "structure": {"cell": {"a": 3.801, "c": 15.791}, "sites": [["Sr", "2g", 0, 0, 0.219], ["Pb", "2h", 0.5, 0.5, 0.386], ["Ho", "1a", 0, 0, 0], ["Cu", "1b", 0, 0, 0.5], ["Cu", "2h", 0.5, 0.5, 0.1035], ["O", "2g", 0, 0, 0.382], ["O", "2h", 0.5, 0.5, 0.2499], ["O", "4i", 0, 0.5, 0.0904]], "relaxed_in": "r²SCAN+U (U = 3 eV on Cu)", "starting_structure": "a calculated one from the Materials Project"}, "values": {"magnetic_order_without_4f_moments": "antiferromagnetic", "kind_of_order_is_decided_in_this_method": true, "net_moment_without_4f_moments_μB_per_formula_unit": 0.0, "site_moments_without_4f_moments_μB": {"Cu2": [0.59, -0.59]}, "with_spin_orbit": {"sizes_of_spin_moments_without_4f_moments_μB": {"Cu": {"from": 0.0, "to": 0.64}}}, "without_it_on_the_same_k_points": {"sizes_of_spin_moments_without_4f_moments_μB": {"Cu": {"from": 0.0, "to": 0.64}}}, "list_of_orders": [{"order": "the ground state's order (spins opposed in all of the Cu2–Cu2 pairs at 3.33 Å, all at 3.80 Å and all at 12.47 Å)", "energy_meV_per_magnetic_atom": -174}, {"order": "spins opposed in none of the Cu2–Cu2 pairs at 3.33 Å, all at 3.80 Å and all at 12.47 Å", "energy_meV_per_magnetic_atom": -169}, {"order": "spins opposed in none of the Cu2–Cu2 pairs at 3.33 Å, all at 3.80 Å and none at 12.47 Å", "energy_meV_per_magnetic_atom": -169}, {"order": "spins opposed in all of the Cu2–Cu2 pairs at 3.33 Å, half at 3.80 Å and all at 12.47 Å", "energy_meV_per_magnetic_atom": -90}, {"order": "parallel spins", "energy_meV_per_magnetic_atom": 0}]}, "ground_state": {"method": "r²SCAN+U", "program": "our DFT code", "energy_above_hull_meV_per_atom": 16}, "notes_on_the_results": {"notes": ["By their coarse meshes of k-points, the list's energies can be several meV off.", "Another structure of this formula, one from the Materials Project in space group P2_1/c, lies 10 meV per atom below the crystal.", "Spins are opposed in all of the Cu2–Cu2 pairs at 3.27 Å and in all at 3.80 Å. The spins form (112) layers 1.1 to 1.5 Å apart, two up and two down. The pairs that O bridges at over 140° are Cu–O–Cu at 3.80 Å (168°), all opposed.", "This is the lowest state found from 13 collinear starts. The list's distances and energies, per magnetic atom, are from rougher runs with fewer k-points, on the structure relaxed from parallel spins. With the two compared states relaxed and with the full k-points, this state lies 179 meV per magnetic atom below parallel spins. The list leaves out further states, from −87 up. In the list, the state at 0 is a metal. The atoms that count as magnetic here are 2/3 of the Cu.", "The electrons with a U may settle in several states, and this is the lowest that a search found in this cell."]}}